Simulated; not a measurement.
{"formula": "Zn11Ga17Al", "space_group": "Cm", "property": "Bader charges", "method": {"name": "r²SCAN, with Bader's analysis of the density", "program": "our DFT code", "known_error": "In our tests on over 100 crystals, our DFT code's and VASP's mean charges of an element differed by 0.01 e in the median, and by about 0.3 e at most, in perchlorates, where our DFT code's match a calculation with all the electrons."}, "notes": ["Sites are numbered by element in the order of the structure's list, and are given only where an element's atoms differ by 0.05 e or more.", "A Bader charge is not an oxidation state: in a salt it's usually smaller, and in an alloy it also counts how the atoms share the space.", "Our own script averages the atoms' charges, and gives any maximum of the density on a bond between two like atoms of a non-metal or metalloid to those atoms.", "Electrons between the atoms, as in an electride, count as an atom's unless the density has a maximum there."], "caution": "The crystal's structure or ground state is in some doubt; see the notes after the results.", "structure": {"cell": {"a": 9.893, "b": 14.108, "c": 8.614, "beta": 126.13}, "sites": [["Zn", "2a", 0, 0, 0], ["Zn", "4b", 0.0133, 0.3987, 0.3679], ["Zn", "4b", 0.1001, 0.3088, 0.9843], ["Zn", "4b", 0.3162, 0.0974, 0.7966], ["Zn", "4b", 0.3934, 0.4032, 0.1831], ["Zn", "4b", 0.4173, 0.191, 0.6007], ["Ga", "2a", 0.0253, 0, 0.5308], ["Ga", "2a", 0.213, 0, 0.4074], ["Ga", "2a", 0.2948, 0, 0.056], ["Ga", "2a", 0.5348, 0, 0.6356], ["Ga", "2a", 0.6077, 0, -0.0265], ["Ga", "4b", 0.0496, 0.1429, 0.8021], ["Ga", "4b", 0.1008, 0.2091, 0.4951], ["Ga", "4b", 0.1845, 0.1602, 0.2119], ["Ga", "4b", 0.2767, 0.3478, 0.3848], ["Ga", "4b", 0.2567, 0.3542, 0.7953], ["Ga", "4b", 0.3935, 0.2178, 0.0831], ["Al", "2a", 0.8002, 0, 0.602]], "relaxed_in": "r²SCAN", "starting_structure": "a calculated one from the Alexandria database"}, "values": {"mean_charges_e": {"Zn": -0.01, "Ga": -0.04, "Al": 0.91}, "charges_of_unlike_sites_e": {"Zn1": -0.07, "Zn2": -0.07, "Zn3": 0.01, "Zn4": 0.01, "Zn5": -0.02, "Zn6": 0.03, "Ga1": -0.23, "Ga2": 0.08, "Ga3": 0.03, "Ga4": -0.24, "Ga5": 0.02, "Ga6": -0.07, "Ga7": 0.0, "Ga8": -0.03, "Ga9": -0.09, "Ga10": -0.03, "Ga11": 0.01}, "mean_basin_volumes_Å3": {"Zn": 15.4, "Ga": 17.9, "Al": 12.2}}, "ground_state": {"method": "r²SCAN", "program": "our DFT code", "energy_above_hull_meV_per_atom": 100, "magnetic_order": "none"}, "notes_on_the_results": {"notes": ["The remaining notes are on the crystal's structure and ground state.", "The crystal's relaxation moved far from the starting structure."]}, "run_times": {"this_property": ["Our DFT code, r²SCAN single point with Bader charges (29 atoms, 192 k-points): 3.5 min on 16 vCPUs (Intel Xeon)."]}}